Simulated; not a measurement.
{"formula": "MgCdSe2", "space_group": "I-42d", "property": "electric field gradients and quadrupole couplings", "method": {"name": "r²SCAN+rVV10", "program": "dft", "known_error": "In our tests on 74 crystals, 83 quadrupole couplings of various elements lay typically 10% from the measured ones, and within 25% four times in five, though small ones can be far off."}, "notes": ["The gradients are for atoms at rest. Vzz is the tensor's principal value of largest size. A coupling is the size of eQVzz/h, for the isotope's tabulated quadrupole moment Q (Stone, IAEA, INDC(NDS)-0833, 2021).", "The remaining notes are on the crystal's structure and ground state.", "The gap in r²SCAN+rVV10 is typically 20 to 30% too narrow, by our tests."], "caution": "Some of these results are doubtful; see the notes after them.", "structure": {"cell": {"a": 6.006, "c": 12.043}, "sites": [["Mg", "4a", 0, 0, 0], ["Cd", "4b", 0, 0, 0.5], ["Se", "8d", 0.2376, 0.25, 0.125]], "relaxed_in": "r²SCAN+rVV10", "starting_structure": "a calculated one from the Alexandria database"}, "values": {"sites": {"Mg": {"Vzz_1e21_V_per_m2": -0.117, "asymmetry": 0.0, "Vzz_axis": "along c", "isotope": "25Mg", "quadrupole_coupling_size_MHz": 0.565, "highest_NQR_line_MHz": 0.169}, "Cd": {"Vzz_1e21_V_per_m2": 0.54, "asymmetry": 0.0}, "Se": {"Vzz_1e21_V_per_m2": -7.26, "asymmetry": 0.84}}}, "ground_state": {"method": "r²SCAN+rVV10", "program": "dft", "energy_above_hull_meV_per_atom": 13, "magnetic_order": "none"}, "notes_on_the_results": {"notes": ["Where the asymmetry is near 1, Vzz's sign and axis say little."]}, "run_times": {"this_property": ["r²SCAN+rVV10 single point with electric field gradients (8 atoms, 200 k-points): 26 s on 4 vCPUs (AMD EPYC)."]}}